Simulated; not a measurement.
{"title": "Zn dissolved in RhAl", "series": ["Guests in RhAl, on the Al site", "Guests in RhAl, on the Rh site", "Zn in intermetallic compounds, on a host atom's site"], "method": "Plane-wave PAW DFT in our DFT code, in a neutral periodic cell of the ideal crystal, of fixed size, at 0 K, with no zero-point energy or spin–orbit coupling. The learned potential PET-OMat-S 1.0 proposed starting structures, and gives none of the values. r²SCAN relaxed them with quicker settings: a 2×2×2 k-mesh, a smearing of 0.2 eV, coarser grids, larger cores for a host's late metals, and plane waves that fade out around 390 eV. r²SCAN's energies are single points at those structures, on a 8×8×8 mesh (interpolated from a coarser one) with that cutoff at 450 eV and a search for lower electronic and magnetic states, and are extrapolated from a smearing of 0.1 eV to none. PBEsol, RPBE and optB86b-vdW gave single points on the coarse mesh, with spin only where r²SCAN has moments and with those structures stretched to each one's own lattice, and take r²SCAN's correction for the mesh.", "definitions": "A solution energy is that of putting one guest atom in the crystal, and is positive where that costs energy. The guest comes from hexagonal close-packed Zn. A removed host atom goes to a reservoir at either of two limits. Each is where the host meets that pure element (face-centred cubic Rh; face-centred cubic Al) or, if that comes first, where the other element's vacancies cost nothing. Each method has its own limits, which are named as in r²SCAN. These are outer bounds, which ignore antisites, the host's other compounds and any that the guest would form. A relaxation volume is by how much the defect would swell a free crystal, from the cell's pressure. The strain energy is roughly what that swelling would take off the solution energy, and hasn't been taken off. A route's highest saddle includes the making of any vacancy, and so is its activation energy in equilibrium, along its easiest direction. Routes and sites that aren't listed aren't compared, and may be lower.", "known_errors": "These solution energies haven't been checked against measurements. In compounds, activation energies were on average 51% off the measured ones, and 9 of 10 were too high. That misses our mark for the values. In tests, a final mesh 1.6 times as dense moved 9 solution energies by 0.03 eV on average (0.9% of their size, and 0.06 eV at most). Cells of twice the size moved 15 solution energies by 0.05 eV on average (1.4% of their size, and 0.19 eV at most). VASP in our DFT code's place moved 9 solution energies by 0.01 eV on average (0.3% of their size, and 0.03 eV at most).", "doubts": ["Some of these results are doubtful; see the notes after them."], "host": {"name": "RhAl", "structure": "CsCl type", "space_group": "Pm-3m (221)", "r²SCAN lattice constants, Å": [2.979, 2.979, 2.979], "r²SCAN bulk modulus, GPa": 213, "supercell": "108 sites, at least 12.64 Å from their images", "formation energy, eV per atom": {"r²SCAN": -1.16, "PBEsol": -1.09, "RPBE": -1.06, "optB86b-vdW": -1.07}, "r²SCAN mean Bader charges, e": {"Rh": -2.15, "Al": 2.15}, "r²SCAN chemical potentials, in eV from the pure elements'": {"Rh-rich (where Al vacancies cost nothing)": {"Rh": -0.2, "Al": -2.13}, "Al-rich (where Rh vacancies cost nothing)": {"Rh": -1.98, "Al": -0.34}}}, "sites": {"on the Rh site": {"solution energy, eV": {"against pure Rh": {"r²SCAN": 2.81, "PBEsol": 2.67, "RPBE": 2.66, "optB86b-vdW": 2.69}, "Rh-rich (where Al vacancies cost nothing)": {"r²SCAN": 2.61, "PBEsol": 2.67, "RPBE": 2.42, "optB86b-vdW": 2.57}, "Al-rich (where Rh vacancies cost nothing)": {"r²SCAN": 0.83, "PBEsol": 0.73, "RPBE": 0.84, "optB86b-vdW": 0.84}}, "agreement": "r²SCAN, PBEsol, RPBE and optB86b-vdW put its value against pure Rh from 2.66 to 2.81 eV, a spread of 5% of r²SCAN's value.", "in r²SCAN": {"guest's nearest atoms' distances, Å": {"Al": [2.61, 2.61, 2.61, 2.61, 2.61, 2.61, 2.61, 2.61], "Rh": [2.97, 2.97, 2.97, 2.97, 2.97, 2.97]}, "guest's Bader charge, e": -0.52, "guest's Bader volume, Å³": 14.9, "guest's moment, μB": 0.0, "relaxation volume, Å³": 2.5, "those distances in the perfect crystal, Å": {"Al": [2.58, 2.58, 2.58, 2.58, 2.58, 2.58, 2.58, 2.58], "Rh": [2.98, 2.98, 2.98, 2.98, 2.98, 2.98]}, "guest's distance from the site, Å": 0.0, "largest move of a host atom, Å": 0.03, "strain energy of the fixed cell, eV": 0.0, "atoms around the guest (x y z from it, Å)": "Al -1.50 -1.51 -1.50; Al -1.50 -1.50 1.51; Al -1.50 1.51 -1.50; Al 1.51 -1.50 -1.50; Al -1.50 1.51 1.51; Al 1.51 -1.50 1.51; Al 1.51 1.51 -1.50; Al 1.51 1.51 1.51; Rh 0.00 0.00 -2.97; Rh 0.00 0.00 2.97; Rh -2.97 0.00 0.00; Rh 0.00 -2.97 0.00; Rh 0.00 2.97 0.00; Rh 2.97 0.00 0.00"}}, "on the Al site": {"solution energy, eV": {"against pure Al": {"r²SCAN": 0.84, "PBEsol": 0.84, "RPBE": 0.83, "optB86b-vdW": 0.8}, "Rh-rich (where Al vacancies cost nothing)": {"r²SCAN": -1.28, "PBEsol": -1.34, "RPBE": -1.06, "optB86b-vdW": -1.22}, "Al-rich (where Rh vacancies cost nothing)": {"r²SCAN": 0.5, "PBEsol": 0.6, "RPBE": 0.52, "optB86b-vdW": 0.51}}, "agreement": "r²SCAN, PBEsol, RPBE and optB86b-vdW put its value against pure Al from 0.80 to 0.84 eV, a spread of 5% of r²SCAN's value.", "in r²SCAN": {"guest's nearest atoms' distances, Å": {"Rh": [2.6, 2.6, 2.6, 2.6, 2.6, 2.6, 2.6, 2.6], "Al": [2.96, 2.96, 2.96, 2.96, 2.96, 2.97]}, "guest's Bader charge, e": 0.45, "guest's Bader volume, Å³": 10.4, "guest's moment, μB": 0.0, "relaxation volume, Å³": -0.3, "those distances in the perfect crystal, Å": {"Rh": [2.58, 2.58, 2.58, 2.58, 2.58, 2.58, 2.58, 2.58], "Al": [2.98, 2.98, 2.98, 2.98, 2.98, 2.98]}, "guest's distance from the site, Å": 0.0, "largest move of a host atom, Å": 0.02, "strain energy of the fixed cell, eV": 0.0, "atoms around the guest (x y z from it, Å)": "Rh -1.50 1.50 1.50; Rh 1.50 -1.50 -1.50; Rh -1.50 -1.50 1.50; Rh 1.50 1.50 -1.50; Rh -1.50 1.50 -1.50; Rh 1.50 -1.50 1.50; Rh -1.50 -1.50 -1.50; Rh 1.50 1.50 1.50; Al 0.00 0.00 2.96; Al 2.96 0.00 0.00; Al 0.00 -2.96 0.00; Al 0.00 0.00 -2.96; Al 0.00 2.96 0.00; Al -2.97 0.00 0.00"}}}, "compared": {"Rh-rich (where Al vacancies cost nothing)": {"lowest of these sites": {"r²SCAN": "Al site", "PBEsol": "Al site", "RPBE": "Al site", "optB86b-vdW": "Al site"}, "each route's highest saddle over the guest on its lowest site, eV": {"by Rh vacancies": {"r²SCAN": 9.13, "PBEsol": 9.31, "RPBE": 8.1, "optB86b-vdW": 8.71}, "by Al vacancies": {"r²SCAN": 2.25, "PBEsol": 2.23, "RPBE": 1.98, "optB86b-vdW": 2.03}}, "lowest of these routes": {"r²SCAN": "by Al vacancies", "PBEsol": "by Al vacancies", "RPBE": "by Al vacancies", "optB86b-vdW": "by Al vacancies"}}, "Al-rich (where Rh vacancies cost nothing)": {"lowest of these sites": {"r²SCAN": "Al site", "PBEsol": "Al site", "RPBE": "Al site", "optB86b-vdW": "Al site"}, "each route's highest saddle over the guest on its lowest site, or in a pair with a vacancy where that lies lower, eV": {"by Rh vacancies": {"r²SCAN": 3.78, "PBEsol": 3.51, "RPBE": 3.34, "optB86b-vdW": 3.51}, "by Al vacancies": {"r²SCAN": 4.04, "PBEsol": 4.17, "RPBE": 3.57, "optB86b-vdW": 3.76}}, "such a pair's depth under the lowest site, with its vacancy paid for and with no clusters, eV": {"on Rh sites": {"r²SCAN": -0.18, "PBEsol": 0.01, "RPBE": -0.18, "optB86b-vdW": -0.2}}, "lowest of these routes": {"r²SCAN": "by Rh vacancies", "PBEsol": "by Rh vacancies", "RPBE": "by Rh vacancies", "optB86b-vdW": "by Rh vacancies"}}}, "notes_on_the_results": {"doubts": ["The route by Rh vacancies has doubts, which its own record lists."]}, "run_times": ["r²SCAN relaxation of the perfect supercell, in our DFT code (108 atoms): 87 s on 16 vCPUs (AMD EPYC).", "r²SCAN single points at the full cutoff, on the fine mesh with a search for lower electronic states, and on the coarse mesh, in our DFT code, 3 runs (108 atoms): 45 to 49 s each on one H100.", "single points in PBEsol, RPBE, optB86b-vdW, in our DFT code, 3 runs (108 atoms): 11 to 13 s each on one H100.", "relaxations of a reference crystal or molecule in each functional, in our DFT code, 8 runs (1 to 2 atoms): 5 to 16 s each on 8 vCPUs (AMD EPYC).", "a search for single sites' forms with the learned potential PET-OMat-S 1.0, which only proposes structures, 2 runs (108 atoms): 67 to 72 s each on 4 vCPUs (AMD EPYC).", "r²SCAN relaxations of one site, in our DFT code, 2 runs (108 atoms): 35 to 36 s each on 8 vCPUs (AMD EPYC)."]}